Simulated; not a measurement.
{"formula": "C5H18N2O21Se6V3", "space_group": "P1", "property": "Bader charges", "method": {"name": "r²SCAN+U+rVV10 (U = 1 eV on V), with Bader's analysis of the density", "program": "our DFT code", "known_error": "In our tests on over 100 crystals, our DFT code's and VASP's mean charges of an element differed by 0.01 e in the median, and by about 0.3 e at most, in perchlorates, where our DFT code's match a calculation with all the electrons."}, "notes": ["Sites are numbered by element in the order of the structure's list, and are given only where an element's atoms differ by 0.05 e or more.", "A Bader charge is not an oxidation state: in a salt it's usually smaller, and in an alloy it also counts how the atoms share the space.", "Our own script averages the atoms' charges, and gives any maximum of the density on a bond between two like atoms of a non-metal or metalloid to those atoms.", "The remaining notes are on the crystal's structure and ground state.", "r²SCAN+U+rVV10 can choose the wrong magnetic order, or give one to a crystal that really has none.", "A U can give moments to a compound with one d electron that really has none, as it does the metal SrVO₃, and VO₂, whose ions really pair."], "caution": "The crystal's structure or ground state is in some doubt; see the notes after the results.", "structure": {"cell": {"a": 7.931, "b": 8.846, "c": 9.074, "alpha": 94.06, "beta": 108.4, "gamma": 103}, "sites": [["N", "1a", -0.0011, 0.0005, 0.0004], ["N", "1a", 0.0796, 0.7396, 0.1537], ["H", "1a", 0.0261, 0.6494, 0.0586], ["H", "1a", 0.0476, 0.0921, 0.0933], ["H", "1a", 0.1051, 0.0651, 0.6062], ["H", "1a", 0.1004, 0.8523, 0.8793], ["H", "1a", 0.1181, 0.1423, 0.3866], ["H", "1a", 0.1338, 0.6924, 0.2528], ["H", "1a", 0.2597, 0.0334, 0.9787], ["H", "1a", 0.2935, 0.9464, 0.238], ["H", "1a", 0.3306, 0.8022, 0.1135], ["H", "1a", 0.5812, 0.8599, 0.0377], ["H", "1a", 0.6556, 1.0169, 0.9422], ["H", "1a", 0.7469, 0.0339, 0.1505], ["H", "1a", 0.7922, 0.7909, 0.9183], ["H", "1a", 0.8191, 0.7094, 0.1773], ["H", "1a", 0.9206, 0.6752, 0.5614], ["H", "1a", 0.8938, 0.5923, 0.7787], ["H", "1a", 0.9449, 0.045, 0.8993], ["H", "1a", 0.9803, 0.8893, 0.2756], ["V", "1a", 0.2678, 0.6151, 0.5808], ["V", "1a", 0.5027, 0.4321, 0.081], ["V", "1a", 0.7549, 0.1266, 0.5817], ["C", "1a", 0.1533, 0.936, 0.9877], ["C", "1a", 0.2296, 0.8611, 0.1304], ["C", "1a", 0.6983, 0.9534, 0.0401], ["C", "1a", 0.8468, 0.8788, 0.024], ["C", "1a", 0.9265, 0.8052, 0.1675], ["O", "1a", 0.026, 0.1542, 0.7069], ["O", "1a", 0.1065, 0.1985, 0.2951], ["O", "1a", 0.1474, 0.0147, 0.5242], ["O", "1a", 0.2156, 0.388, 0.6109], ["O", "1a", 0.2513, 0.5103, 0.346], ["O", "1a", 0.2605, 0.6955, 0.742], ["O", "1a", 0.3059, 0.3131, 0.1459], ["O", "1a", 0.3213, 0.8127, 0.4848], ["O", "1a", 0.3618, 0.2924, 0.8757], ["O", "1a", 0.471, 0.6005, 0.0516], ["O", "1a", 0.4831, 0.1129, 0.5266], ["O", "1a", 0.5395, 0.6283, 0.6372], ["O", "1a", 0.6546, 0.4629, 0.3052], ["O", "1a", 0.7034, 0.9276, 0.6745], ["O", "1a", 0.7199, 0.4092, 0.0313], ["O", "1a", 0.7571, 0.0519, 0.4161], ["O", "1a", 0.7731, 0.2283, 0.818], ["O", "1a", 0.8107, 0.3545, 0.5549], ["O", "1a", 0.8756, 0.7224, 0.6428], ["O", "1a", 0.9085, 0.5388, 0.8724], ["O", "1a", 0.9973, 0.5864, 0.4552], ["Se", "1a", 0.1659, 0.3434, 0.775], ["Se", "1a", 0.3195, 0.3458, 0.3382], ["Se", "1a", 0.3665, 0.9815, 0.6095], ["Se", "1a", 0.6574, 0.7564, 0.5526], ["Se", "1a", 0.6994, 0.3878, 0.8366], ["Se", "1a", 0.8486, 0.4018, 0.3867]], "relaxed_in": "r²SCAN+U+rVV10 (U = 1 eV on V)", "starting_structure": "a measured one from the Crystallography Open Database"}, "values": {"mean_charges_e": {"N": -1.1, "H": 0.31, "V": 2.12, "C": 0.21, "O": -1.11, "Se": 2.1}, "charges_of_unlike_sites_e": {"H1": 0.52, "H2": 0.51, "H3": 0.65, "H4": 0.11, "H5": 0.64, "H6": 0.5, "H7": 0.1, "H8": 0.09, "H9": 0.12, "H10": 0.07, "H11": 0.05, "H12": 0.06, "H13": 0.07, "H14": 0.11, "H15": 0.65, "H16": 0.64, "H17": 0.49, "H18": 0.1, "C1": 0.27, "C2": 0.27, "C3": -0.05, "C4": 0.29, "C5": 0.26, "O1": -1.16, "O2": -1.15, "O3": -1.16, "O4": -1.15, "O5": -1.16, "O6": -0.86, "O7": -1.14, "O8": -1.14, "O9": -1.14, "O10": -0.87, "O11": -1.14, "O12": -1.13, "O13": -1.16, "O14": -1.14, "O15": -1.14, "O16": -0.87, "O17": -1.15, "O18": -1.15, "O19": -1.16, "O20": -1.16, "O21": -1.15}, "mean_basin_volumes_Å3": {"N": 10.5, "H": 4.1, "V": 7.6, "C": 8.3, "O": 15.3, "Se": 15.4}}, "ground_state": {"method": "r²SCAN+U+rVV10", "program": "our DFT code", "energy_above_hull_meV_per_atom": 268, "magnetic_order": "ferromagnetic", "kind_of_order_is_decided_in_this_method": false}, "notes_on_the_results": {"notes": ["The remaining notes are on the crystal's structure and ground state.", "The magnetic order is undecided, since the lowest states are too close to rank with confidence."]}, "run_times": {"this_property": ["Our DFT code, r²SCAN+U+rVV10 single point with Bader charges (55 atoms, 80 k-points, spin-polarised): 4.1 min on 16 vCPUs (AMD EPYC)."]}}